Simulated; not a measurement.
{"step": "(Cp)* → cyclo[CCHCHCHCH]* + H*", "covered_by": "Si*, 15 in the cell, or 13.0 a nm²", "abbreviations": {"Cp": "cyclopentadienyl, C5H5"}, "face": "NiSi(111)", "about": "Part of a network of reactions for the thermal atomic layer deposition of NiSi on itself. The slab was cut from the crystal at rev-vdW-DF2's lattice (a = 5.156, b = 3.364, c = 5.600 Å), and is 8.2 Å thick, with its lowest 57% of atoms held and Ni and Si outermost. In rev-vdW-DF2 it had the lowest surface energy, by only 1 to 3%, of 39 endings of 9 low-index faces that aren't polar, each in its smallest cell, at chemical potentials midway between those of the film's equilibria with its two neighbouring solids. In rev-vdW-DF2's tests of this slab with Cl, CO and an adatom, a finer k-mesh than the energies' moved an energy of adsorption by up to 0.01 eV (0.8%), a wider cell (where the site was the same) by 0.009 eV (0.7%), and more held layers by 0.03 eV (2.3%), where the percentages are of those energies' mean size.", "method": "Plane-wave PAW DFT in our DFT code. rev-vdW-DF2 made the structures and vibrations, from starts that learned potentials proposed, and r²SCAN+rVV10, optB88-vdW and RPBE are single points on those structures. optB88-vdW is close kin to rev-vdW-DF2, so their agreement shows little. RPBE has no dispersion, so it binds large fragments too weakly, to the slab and to each other. A star marks what is adsorbed. Energies are electronic, with no zero-point energy unless they say so. PET-MAD ran with D3 dispersion. The slab is Ni42Si48, with its lowest 51 atoms held, in a cell of 1.16 nm² by 27.5 Å, with a dipole correction. Its k-mesh is 2×2 shifted for structures and 3×3 shifted for energies, which are extrapolated from a Gaussian smearing of 0.2 eV. Each energy had a search for lower electronic states. rev-vdW-DF2's also tested for a magnet, and the other methods have spin only where it found one. In a bond or a structure the slab's atoms are marked (s) and the layer's (l), and z is from the slab's highest atom under the layer alone. Atoms count as bonded within 1.22 times the sum of their covalent radii plus 0.1 Å, and hollows of different stacking aren't told apart. Wavenumbers are with the slab held still, so by the reduced mass the stretch of a bond to one of its atoms is too low, by up to about half where that atom is much the lighter. The layer is held still too, so the stretch of a heavy atom's bond to one of its light atoms can be several times too low. The layer serves as the surface. Its atoms stay near their places in the lowest arrangement found in which all touch the slab, and none of the slab's moves by over about 1.8 Å. Each energy is taken against that layer alone. Whatever the equation names is added to the whole layer. Whether such a layer would form, or last at a process's temperature, isn't tested here. Each reactant and product is at its lowest found, in a cell of its own with the whole layer.", "the_layer_alone_in_rev-vdW-DF2": {"copies_by_their_bonds": {"Si to 2 Si": 6, "Si to 2 Ni and 1 Si": 3, "Si to 1 Ni and 2 Si": 3, "Si to 1 Ni and 1 Si": 3}, "contacts_of_bonding_length_between_copies": {"Si–Si": 21}}, "search": "The learned potential PET-MAD began 18 scans and 40 guesses with the bonds half made, and refined the lowest. DFT tried 3 of its lowest paths, and a lower one may exist. Moves between sites are taken to be faster than the step.", "known_errors": ["Against 15 barriers of small molecules on Ru, Rh, Ir and NiAl, derived from measurements (three are those of functionals that match molecular beams, one of them RPBE), the mean absolute error was 0.41 eV (46% of the mean size) in rev-vdW-DF2, 0.50 (55%) in r²SCAN+rVV10, 0.35 (39%) in optB88-vdW and 0.16 (18%) in RPBE. On average rev-vdW-DF2 put the 7 from the gas 0.56 eV (77%) too low, the 5 splittings on the surface 0.29 eV (31%) too low and the 3 recombinations 0.28 eV (22%) too high. In rev-vdW-DF2, 29 differences between them of over 0.2 eV (0.87 on average) were 58% off, and 86% had the right sign. So rev-vdW-DF2 missed our pass mark (0.2 eV and 25%, with differences under 50% off and 85% right in sign). RPBE met it. Trends between faces are barely tested. No measured case had a halogen, a precursor or a large ligand, or was on Mo or a silicide.", "That check is of clean faces. Among spectators only two values were checked, water's binding among O on Ru and CO's barrier to burning among O on Rh (with 0.44 of a layer, against the measured 0.5), and the mean absolute error was 0.18 eV (20% of the mean size) in rev-vdW-DF2, 0.33 (37%) in r²SCAN+rVV10, 0.18 (21%) in optB88-vdW and 0.27 (30%) in RPBE. These are too few for a pass.", "A lower arrangement may exist. A fragment that is no step's reactant has seldom had such a start.", "Of 161 random states and tops on covered faces, a search twice as long from another seed found one lower by over 0.1 eV for 29 (18%), by 1.12 eV at most, and only a higher one for 25. It found one for 1 of the 2 that had none.", "In 14 random cases with no spin in the narrower cells, VASP's r²SCAN+rVV10 gave the saddles' heights over their two ends within 0.008 eV of this program's on average (1.0% of their mean size), and 0.04 eV at worst."], "outcome": "The top is a saddle that was converged on DFT's forces, with a negative curvature along its mode. DFT relaxations from its two sides gave the structures before and after it. Those could stop at 0.05 eV/Å, so either may be a shelf and no true minimum.", "top_above_the_reactants_eV": {"covered": {"rev-vdW-DF2": 1.39, "r²SCAN+rVV10": 1.61, "optB88-vdW": 1.32, "RPBE": 1.12, "range": "0.49 eV, 36% of their mean size (0.29 eV without RPBE)"}, "clean": {"rev-vdW-DF2": 1.64, "r²SCAN+rVV10": 1.68, "optB88-vdW": 1.65, "RPBE": 1.78}}, "top_above_the_products_eV": {"covered": {"rev-vdW-DF2": 1.52, "r²SCAN+rVV10": 1.6, "optB88-vdW": 1.55, "RPBE": 1.31, "range": "0.29 eV, 19% of their mean size (0.08 eV without RPBE)"}, "clean": {"rev-vdW-DF2": 1.29, "r²SCAN+rVV10": 1.37, "optB88-vdW": 1.37, "RPBE": 1.64}}, "reaction_energy_eV": {"covered": {"rev-vdW-DF2": -0.13, "r²SCAN+rVV10": 0.01, "optB88-vdW": -0.22, "RPBE": -0.19, "range": "0.23 eV, 167% of their mean size (0.23 eV without RPBE)", "signs": "too near zero to tell"}, "clean": {"rev-vdW-DF2": 0.35, "r²SCAN+rVV10": 0.31, "optB88-vdW": 0.28, "RPBE": 0.14}}, "rise_of_the_top_from_the_clean_face_eV": {"rev-vdW-DF2": 0.67, "r²SCAN+rVV10": 1.07, "optB88-vdW": 0.48, "RPBE": 0.2, "range": "0.87 eV, 144% of their mean size (0.59 eV without RPBE)", "signs": "agree"}, "rates": {"about": "By transition-state theory, at kT/h over the highest in free energy of the top and the two sides, with no tunnelling, diffusion or count of equivalent paths. Where two fragments meet, a constant is per site, and is to be multiplied by both coverages. The adsorbate's atoms vibrate harmonically on a rigid slab, with imaginary modes and those under 50 cm⁻¹ raised to that, which understates the entropy of what is loosely bound. They leave out the layer's own vibrations and the entropy of its arrangements.", "°C": [200, 300, 400], "forward": {"rev-vdW-DF2_zero_point_change_to_the_top_eV": -0.22, "rev-vdW-DF2_prefactor_over_the_top_at_300_°C_per_s": "4.2e+14", "log10_rate_constant_per_s": {"rev-vdW-DF2": [2.0, 4.3, 6.0], "r²SCAN+rVV10": [-0.4, 2.4, 4.3], "optB88-vdW": [2.7, 4.9, 6.5], "RPBE": [4.8, 6.6, 8.0], "range": [5.2, 4.2, 3.7], "range_without_RPBE": [3.1, 2.5, 2.2]}}, "backward": {"rev-vdW-DF2_zero_point_change_to_the_top_eV": -0.1, "rev-vdW-DF2_prefactor_over_the_top_at_300_°C_per_s": "6.6e+13", "log10_rate_constant_per_s": {"rev-vdW-DF2": [-1.4, 1.4, 3.3], "r²SCAN+rVV10": [-2.2, 0.7, 2.7], "optB88-vdW": [-1.6, 1.1, 3.1], "RPBE": [0.8, 3.2, 4.8], "range": [3.0, 2.5, 2.1], "range_without_RPBE": [0.8, 0.7, 0.6]}}}, "in_rev-vdW-DF2": {"apart": {"(Cp)*": "C to 1 Si (×3)", "cyclo[CCHCHCHCH]*": "C to 1 Si (×2)", "H*": "H to 1 Si"}, "along_the_path": {"before": {"eV_against_the_top_on_the_structures_mesh": -1.28, "parting_C1–H2_Å": 1.1, "bonded": "C to 1 Si"}, "top": {"eV_against_the_top_on_the_structures_mesh": 0.0, "parting_C1–H2_Å": 1.81, "bonded": "C to 1 Si; H to 1 Si"}, "after": {"eV_against_the_top_on_the_structures_mesh": -0.67, "parting_C1–H2_Å": 2.81, "bonded": "C to 1 Si (×2); H to 1 Si"}}, "at_the_top": {"bonds_to_the_slab_Å": {"C1–Si(l)": [1.84], "H2–Si(l)": [1.6]}, "own_bonds_Å": {"C1–C3": 1.46, "C3–C5": 1.38, "C5–C7": 1.44, "C1–C9": 1.45, "C7–C9": 1.39}, "bader_charge_e": -1.38, "bader_charges_e": {"C1": -0.83, "C3": -0.07, "C5": -0.04, "C7": -0.04, "C9": -0.07}, "work_function_eV": {"the_layer_alone": 4.43, "with_it": 4.83}, "wavenumbers_cm-1": "497i 47 52 87 210 242 318 557 589 638 667 687 788 827 837 865 993 1029 1054 1095 1154 1252 1265 1337 1399 1459 3097 3109 3122 3134", "structure_Å": "C1 0.00 0.00 3.68; H2 1.66 0.19 2.98; C3 0.53 -1.02 4.58; H4 0.67 -2.07 4.33; C5 0.85 -0.41 5.78; H6 1.29 -0.90 6.64; C7 0.49 0.98 5.69; H8 0.62 1.71 6.49; C9 -0.04 1.23 4.44; H10 -0.43 2.18 4.08; Si(l) -0.89 -0.32 2.10; Si(l) 2.76 0.19 1.81"}}, "run_times": ["a search for a fragment's layers with the learned potential PET-MAD (111 atoms): 1,681 s on 16 vCPUs (AMD EPYC).", "anneals by molecular dynamics, and relaxations with a learned potential, and not DFT (105 atoms): 44 s on one shared H100.", "relaxations with a learned potential, and not DFT (105 atoms): 4 s on one shared H100.", "rev-vdW-DF2 relaxation of a slab in our DFT code, 4 runs (105 atoms): 53 to 153 s each on 16 vCPUs (AMD EPYC, Intel Xeon).", "rev-vdW-DF2 single point on a slab in our DFT code, with a search for lower electronic states, 4 runs (105 to 115 atoms): 46 to 740 s each on 16 vCPUs (AMD EPYC, Intel Xeon).", "a search for a fragment's poses with the learned potential PET-MAD (115 atoms): 749 s on 16 vCPUs (AMD EPYC).", "a search for a step's saddles with the learned potential PET-MAD (115 atoms): 634 s on 16 vCPUs (AMD EPYC).", "rev-vdW-DF2 search for a saddle and its ends in our DFT code, with the learned potential PET-MAD choosing the steps (115 atoms): 4,001 s on 16 vCPUs (Intel Xeon).", "r²SCAN+rVV10 single point on a slab in our DFT code, with a search for lower electronic states, 2 runs (105 to 115 atoms): 355 to 590 s each on 16 vCPUs (Intel Xeon).", "optB88-vdW single point on a slab in our DFT code, with a search for lower electronic states, 2 runs (105 to 115 atoms): 111 to 193 s each on 16 vCPUs (Intel Xeon).", "RPBE single point on a slab in our DFT code, with a search for lower electronic states, 2 runs (105 to 115 atoms): 44 to 66 s each on 16 vCPUs (AMD EPYC, Intel Xeon).", "rev-vdW-DF2 force constants of an adsorbate by finite differences in our DFT code, 2 runs (115 atoms): 647 to 1,089 s each on 16 vCPUs (AMD EPYC)."]}